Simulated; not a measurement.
{"formula": "Cs3NaAu2As2", "space_group": "Pm", "property": "relaxed structure and formation energy", "method": {"name": "r²SCAN+rVV10", "program": "dft"}, "notes": ["A learned potential took the relaxation's first steps, and DFT finished it. No distortion of lower symmetry was looked for, except any that an order of spins or orbitals brings, so the crystal may be unstable against one.", "The values with spin–orbit coupling rest on a further run, with no atom moved. All the others leave it out.", "The hull is built from a list of measured and predicted phases of these elements, in the same method. Most of those were relaxed by a learned potential and then loosely by DFT, which in a few left the potential's cell as it was.", "In our tests the cohesive energies of 22 transition metals missed by 0.4 eV per atom on average, and a compound carries its elements' errors in proportion.", "A label such as Cs1 counts that element's sites, in the structure's order.", "The formation energy is relative to bcc Cs, bcc Na, fcc Au and grey As.", "Our list of phases has no other structure of this formula, so none was compared."], "caution": "Some of these results are doubtful; see the notes after them.", "structure": {"cell": {"a": 6.683, "b": 6.296, "c": 6.574, "beta": 105.82}, "sites": [["Cs", "1a", 0, 0, 0], ["Cs", "1a", 0.3321, 0, 0.6408], ["Cs", "1b", 0.6546, 0.5, 0.9243], ["Na", "1b", 0.3821, 0.5, 0.3286], ["Au", "2c", 0.8077, 0.2426, 0.4486], ["As", "1a", 0.5489, 0, 0.2119], ["As", "1b", 0.0791, 0.5, 0.6318]], "relaxed_in": "r²SCAN+rVV10", "before_relaxation": {"source": "a calculated one from the Open Quantum Materials Database", "space_group": "Pm", "cell": {"a": 6.636, "b": 6.585, "c": 6.778, "beta": 106.06}, "sites": [["Cs", "1a", 0, 0, 0], ["Cs", "1a", 0.3297, 0, 0.6376], ["Cs", "1b", 0.6493, 0.5, 0.9381], ["Na", "1b", 0.3745, 0.5, 0.35], ["Au", "2c", 0.8039, 0.246, 0.4479], ["As", "1a", 0.5533, 0, 0.2172], ["As", "1b", 0.0719, 0.5, 0.6363]]}}, "values": {"formation_energy_eV_per_atom": -0.555, "energy_above_hull_meV_per_atom": 51, "cohesive_energy_eV_per_atom": 2.71, "band_gap_eV": 1.01, "gap_is_direct": false, "least_direct_gap_eV": 1.08, "density_g_per_cm3": 6.02, "volume_Å3_per_atom": 33.27, "magnetic_order": "none", "formation_energy_with_spin_orbit_eV_per_atom": -0.551, "band_gap_with_spin_orbit_eV": 0.94, "least_direct_gap_with_spin_orbit_eV": 1.04, "dimensions_of_bonding": 3, "is_polar": true, "nearest_neighbours_Å": {"Au–As": 2.48, "Na–Au": 3.18, "Cs–As": 3.5, "Cs–Na": 3.61}, "neighbours": {"Cs1": "4 As (1 at 3.55, 1 at 3.65 and 2 at 4.09 Å), 3 Cs (1 at 3.65 and 2 at 3.85 Å) and 4 Au (2 at 3.82 and 2 at 3.84 Å)", "Cs2": "4 As (1 at 3.50, 2 at 3.57 and 1 at 3.64 Å), 3 Cs (1 at 3.65 and 2 at 3.98 Å), 2 Au at 3.71 Å and 2 Na at 3.82 Å", "Cs3": "2 Na at 3.61 and 3.84 Å, 4 Au (2 at 3.69 and 2 at 3.90 Å), 4 As (1 at 3.80 and 3 at 3.84 Å) and 4 Cs (2 at 3.85 and 2 at 3.98 Å)", "Na": "2 Au at 3.18 Å, 3 As (1 at 3.21 and 2 at 3.49 Å) and 4 Cs (1 at 3.61, 2 at 3.82 and 1 at 3.84 Å)", "Au": "2 As at 2.48 and 2.51 Å (171° apart), 2 Au at 3.06 and 3.24 Å, 1 Na at 3.18 Å and 5 Cs at 3.69 to 3.90 Å", "As1": "2 Au at 2.51 Å (75° apart), 2 Na at 3.49 Å and 6 Cs at 3.50 to 3.84 Å", "As2": "2 Au at 2.48 Å (81° apart), 1 Na at 3.21 Å and 6 Cs at 3.57 to 4.09 Å"}, "lowest_mixture_of_other_formulas": [{"formula": "Cs2AuAs", "space_group": "Cmcm", "share_of_atoms": 0.75, "formation_energy_eV_per_atom": -0.623, "structure_is_by_analogy": true}, {"formula": "Na2AuAs", "space_group": "Cmcm", "share_of_atoms": 0.25, "formation_energy_eV_per_atom": -0.556, "structure_is_from": "the Materials Project"}], "energy_above_that_mixture_meV_per_atom": 51}, "notes_on_the_results": {"notes": ["Through its 3 As, Na shares corners with 2 Na (Na–As–Na 129°). That count leaves out Cs and Au.", "No moments survive from a start with parallel spins.", "The band gap is indirect, from a point near k = (0.02, 0.16, −0.04) to Γ. At their nearest, the two edges' k-points lie 0.17 Å⁻¹ apart. The least direct gap lies at Γ. Here k is in the reciprocal axes of the conventional cell.", "At its size, the gap in r²SCAN+rVV10 is typically 20 to 40% too narrow, by our tests, and can be under half the real one."], "on_the_method": {"known_error": "On compounds with a large volume per atom in our tests, it missed measured formation enthalpies by 0.06 eV per atom and volumes by 1.7% on average. Its competing phases and elements may have used any of our builds. Put on one zero, their energies agreed within 0.13 meV per atom in nine of ten, but about one magnetic run in fifty ended in another state."}}, "run_times": {"relaxation_and_ground_state": ["The learned potential PET-MAD, first guess at the structure, which DFT may not use (8 atoms): 20 s on 4 vCPUs (AMD EPYC).", "r²SCAN+rVV10 single point, 3 runs (8 atoms): from 14 s (24 k-points) to 26 s (144 k-points) on 4 vCPUs (Intel Xeon), summing to 61 s.", "r²SCAN+rVV10 relaxation (8 atoms, 36 k-points, 8 steps): 33 s on 4 vCPUs (Intel Xeon).", "r²SCAN+rVV10 single point with band energies (8 atoms, 36 k-points, bands at 86 k-points): 5 s on 16 vCPUs (AMD EPYC).", "r²SCAN+rVV10 single point with band energies, 2 runs (8 atoms, 36 k-points): 13 s (bands at 20 k-points) and 25 s (bands at 15 k-points) on 4 vCPUs (Intel Xeon).", "r²SCAN+rVV10+SOC single point with band energies (8 atoms, 24 k-points, bands at 13 k-points): 17 s on 16 vCPUs (Intel Xeon).", "Together these used 16 vCPU-minutes."]}}